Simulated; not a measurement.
{"formula": "Cs2Te5", "space_group": "Cmcm", "property": "phonon spectrum", "method": {"name": "harmonic phonons by finite displacements in r²SCAN+rVV10", "program": "The DFT code for the forces and phonopy 4.13 for the interpolation, with our own scripts for the force constants and sums", "known_error": "In our tests of r²SCAN on insulators without moments, the highest optical frequency at Γ, without any longitudinal shift, was typically 1.3% from the measured one (91 crystals) and the entropy at 298 K 1.2% (62), with nine in ten within about 6 and 4%, but one soft polar mode was 30% too low."}, "notes": ["The force constants are from frozen waves at 6 distinct wavevectors, on a superlattice that is at least 15 Å across.", "The LO–TO splitting is from Born charges and ε∞ found by perturbation theory with r²SCAN.", "The optical frequencies at Γ are without the shift of the longitudinal modes.", "The sums over the modes are given whether or not the crystal survives to each temperature, and leave out anharmonicity and thermal expansion.", "An instability between the calculated wavevectors could be missed, as could a weak one to a uniform strain.", "The Debye temperature is that of a Debye spectrum with the same mean frequency, and can lie far from the usual one, which rests on the sound waves.", "The dispersion's lines are in the reciprocal axes of the conventional cell, and run from Γ up to the wave that doubles the primitive cell. A point with * is interpolated, which is least sure for the lowest branches, and can make a real mode imaginary. At ζ = 0 the longitudinal modes have their shift for that direction.", "Wavevectors q are in the reciprocal axes of the conventional cell. After ≡ comes the shortest equivalent one.", "The values leave out spin–orbit coupling.", "The remaining notes are on the crystal's structure and ground state.", "Without spin–orbit coupling, a narrow gap in r²SCAN+rVV10 of a compound of Sb, Te, Hg or Tl can be too wide as well as too narrow."], "structure": {"cell": {"a": 9.37, "b": 12.266, "c": 10.166}, "sites": [["Cs", "4c", 0, 0.0689, 0.25], ["Cs", "4c", 0, 0.711, 0.25], ["Te", "4c", 0, 0.3881, 0.25], ["Te", "16h", 0.2317, 0.3915, 0.0386]], "relaxed_in": "r²SCAN+rVV10", "starting_structure": "a calculated one from the Materials Project"}, "values": {"has_imaginary_modes": false, "highest_frequency_cm-1": 174, "optical_frequencies_at_gamma_cm-1": [27, 31, 38, 38, 42, 44, 47, 48, 52, 52, 55, 56, 59, 61, 61, 62, 63, 65, 67, 74, 75, 77, 81, 82, 82, 88, 90, 90, 95, 95, 96, 97, 114, 120, 120, 159, 162, 169, 171], "highest_longitudinal_frequency_at_gamma_cm-1": 172, "frequencies_at_zone_boundary_cm-1": {"q = (0, 0, 1/2)": [16, 16, 30, 30, 42, 42, 42, 42, 47, 47, 48, 48, 51, 51, 52, 52, 55, 55, 57, 57, 70, 70, 74, 74, 77, 77, 88, 88, 88, 88, 96, 96, 97, 97, 118, 118, 122, 122, 161, 161, 170, 170], "q = (1, 0, 0) ≡ (0, 1, 0)": [21, 22, 24, 32, 33, 35, 37, 38, 43, 44, 45, 45, 52, 53, 58, 59, 59, 62, 63, 64, 65, 66, 71, 75, 79, 81, 82, 84, 86, 89, 90, 98, 101, 103, 104, 104, 117, 122, 159, 159, 171, 174], "q = (1/2, 1/2, 1/2)": [23, 23, 30, 30, 34, 34, 38, 38, 42, 42, 47, 47, 53, 53, 59, 59, 62, 62, 63, 63, 68, 68, 73, 73, 76, 76, 87, 87, 90, 90, 93, 93, 98, 98, 101, 101, 120, 120, 165, 165, 167, 167], "q = (1/2, 1/2, 0)": [26, 28, 30, 36, 37, 38, 38, 44, 46, 46, 48, 48, 48, 50, 52, 54, 56, 56, 57, 58, 69, 71, 76, 76, 78, 79, 82, 83, 84, 88, 94, 98, 99, 100, 101, 109, 118, 121, 165, 166, 166, 168], "q = (1, 0, 1/2) ≡ (0, 1, 1/2)": [33, 33, 34, 34, 38, 38, 40, 40, 42, 42, 45, 45, 49, 49, 50, 50, 51, 51, 63, 63, 75, 75, 75, 75, 79, 79, 84, 84, 92, 92, 92, 92, 103, 103, 104, 104, 120, 120, 159, 159, 172, 172]}, "dispersion_cm-1": {"(ζ, 0, 0)": {"ζ = 0": [0, 0, 0, 27, 31, 38, 38, 42, 44, 47, 48, 52, 52, 55, 56, 59, 61, 62, 63, 64, 65, 67, 74, 75, 77, 81, 82, 84, 88, 90, 95, 95, 96, 97, 114, 119, 120, 120, 159, 162, 169, 172], "ζ = 1/2*": [12, 29, 32, 33, 36, 38, 41, 42, 47, 47, 48, 49, 49, 50, 51, 52, 53, 57, 58, 59, 68, 72, 76, 78, 78, 80, 82, 83, 84, 86, 95, 98, 99, 100, 104, 114, 119, 121, 159, 161, 170, 173], "ζ = 1": [21, 22, 24, 32, 33, 35, 37, 38, 43, 44, 45, 45, 52, 53, 58, 59, 59, 62, 63, 64, 65, 66, 71, 75, 79, 81, 82, 84, 86, 89, 90, 98, 101, 103, 104, 104, 117, 122, 159, 159, 171, 174]}, "(0, ζ, 0)": {"ζ = 0": [0, 0, 0, 27, 31, 38, 38, 42, 44, 47, 48, 52, 52, 56, 59, 59, 61, 61, 62, 63, 65, 67, 74, 75, 77, 81, 82, 83, 88, 90, 91, 95, 95, 96, 97, 114, 120, 120, 159, 162, 169, 171], "ζ = 1/2*": [10, 14, 30, 31, 33, 35, 36, 40, 43, 45, 47, 51, 54, 55, 56, 56, 59, 62, 62, 64, 65, 66, 75, 75, 78, 79, 81, 82, 85, 89, 92, 97, 99, 99, 100, 109, 119, 121, 164, 165, 165, 168], "ζ = 1": [21, 22, 24, 32, 33, 35, 37, 38, 43, 44, 45, 45, 52, 53, 58, 59, 59, 62, 63, 64, 65, 66, 71, 75, 79, 81, 82, 84, 86, 89, 90, 98, 101, 103, 104, 104, 117, 122, 159, 159, 171, 174]}, "(0, 0, ζ)": {"ζ = 0": [0, 0, 0, 27, 31, 38, 38, 42, 44, 47, 49, 52, 52, 55, 56, 59, 61, 61, 62, 64, 65, 67, 74, 75, 81, 82, 83, 86, 88, 91, 95, 95, 96, 97, 114, 120, 120, 125, 159, 162, 169, 171], "ζ = 1/4*": [8, 15, 22, 23, 35, 39, 42, 42, 46, 47, 47, 50, 52, 54, 54, 55, 58, 60, 60, 61, 66, 68, 73, 75, 78, 81, 86, 87, 88, 89, 95, 96, 97, 97, 116, 120, 120, 124, 160, 162, 170, 171], "ζ = 1/2": [16, 16, 30, 30, 42, 42, 42, 42, 47, 47, 48, 48, 51, 51, 52, 52, 55, 55, 57, 57, 70, 70, 74, 74, 77, 77, 88, 88, 88, 88, 96, 96, 97, 97, 118, 118, 122, 122, 161, 161, 170, 170]}}, "density_of_states": {"bin_width_cm-1": 10, "percent_of_modes": [0, 2, 5, 10, 12, 14, 7, 10, 10, 9, 5, 3, 3, 0, 0, 1, 6, 2]}, "mean_frequency_cm-1": 76, "mean_frequency_by_element_cm-1": {"Cs": 55, "Te": 84}, "debye_temperature_of_the_mean_frequency_K": 145, "widest_gap_cm-1": 34, "branch_groups": [{"branches": 38, "range_cm-1": [0, 125], "kinetic_energy_percent": {"Te": 68, "Cs": 32}}, {"branches": 4, "range_cm-1": [159, 174], "kinetic_energy_percent": {"Te": 100}}], "zero_point_energy_meV_per_atom": 14.1, "vibrational_free_energy_meV_per_atom": {"50 K": 11, "100 K": 0, "200 K": -37, "298 K": -87, "600 K": -285, "1000 K": -607}, "vibrational_entropy_J_per_K_mol_atoms": {"50 K": 13.7, "100 K": 27.6, "200 K": 43.8, "298 K": 53.5, "600 K": 70.8, "1000 K": 83.6}, "isochoric_heat_capacity_J_per_K_mol_atoms": {"50 K": 17.0, "100 K": 22.2, "200 K": 24.2, "298 K": 24.6, "600 K": 24.9, "1000 K": 24.9}, "isochoric_specific_heat_at_298_K_J_per_g_K": 0.191, "mean_on_site_force_constant_N_per_m": {"Cs": 26, "Te": 66}, "rms_displacement_along_one_axis_at_298_K_Å": {"Cs": 0.17, "Te": 0.157}, "rms_displacement_along_one_axis_at_0_K_Å": {"Cs": 0.051, "Te": 0.047}, "rms_displacement_by_axis_at_298_K_Å": {"Cs": {"a": 0.169, "b": 0.184, "c": 0.157}, "Te": {"a": 0.157, "b": 0.169, "c": 0.143}}}, "ground_state": {"method": "r²SCAN+rVV10", "program": "dft", "energy_above_hull_meV_per_atom": 0, "magnetic_order": "none"}, "notes_on_the_results": {"notes": ["The zone's boundary is listed only where a wave doubles the cell. The softest mode there has 76% of its kinetic energy on Te and 24% on Cs, and moves the atoms mostly along b. Te moves furthest."]}, "run_times": {"this_property": ["r²SCAN+rVV10 single point, 54 runs: from 16 s (14 atoms, 128 k-points) to 2.1 min (28 atoms, 64 k-points) on 16 vCPUs, summing to 54 min.", "r²SCAN DFPT permittivity and Born charges with their ground state (14 atoms, 60 k-points, further k-points of its own for the field's response): 2.0 min on 16 vCPUs (AMD EPYC).", "phonopy, phonon spectrum and thermal properties from given force constants (14 atoms): 2 s on 4 vCPUs (AMD EPYC).", "phonopy, phonon density of states from given force constants (14 atoms): 2 s on 4 vCPUs (AMD EPYC).", "phonopy, phonon dispersion from given force constants (14 atoms): 1 s on 4 vCPUs (AMD EPYC).", "Together these used 15 vCPU-hours."]}}